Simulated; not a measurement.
{"material": "amorphous SiO₂/largely crystalline HfO₂ with an oxide layer of Nd, at 3.6×10¹⁴ cations/cm²", "family": "thinner and thicker dipole layers between amorphous silica and largely crystalline hafnia", "design": {"dopant": "Nd", "codopant": null, "share": 50, "cations": 4}, "added_cations_1e14_per_cm2": {"Nd": 3.63}, "method": "Learned potentials made this structure. NEP89 quenched the two films, and PET-MAD relaxed them, and then, with every mass set to 25 u, melted the middle of the stack at 5000 K, held it at 3200 K for 4.5 ps, cooled it to 1400 K in 9 ps and then to 100 K, and relaxed it. r²SCAN in our DFT code at 500 eV (PAW, Γ point, dipole correction) then relaxed it for up to 12 steps, towards 0.12 eV/Å. Atoms tagged 0 stayed where the potentials put them, and those tagged 2 moved as one body. The undoped stacks' and crystalline oxides' values were calculated beforehand in our DFT code, with the same PAW files. A threshold shift is the vacuum step of a blank, which is the same stack with a layer of HfO₂, less this stack's. The learned potential is poor for open 4f shells, so it melted La in place of Nd, and only the DFT relaxation tells the two apart. There Nd is trivalent, with its 4f electrons held in the core, so their levels are left out of the gap. The blank's layer has as many cations as this one. What HSE06 adds to the blank is taken from a blank with eight. No cell was tested for whether bonds still join the silica to the hafnia.", "check_against_measurements": "At this dose the method failed its check. With La, Al and Y, mean shifts from the blank were 0.165 V off, where predicting no shift gives 0.166, though the three came out in the measured order. From the stack with no layer, which wasn't the check's zero, they were 0.05 V off. The measured values were interpolated or scaled from other doses, and the other elements and quantities are unchecked at this one. No measured shift was compared for Nd.", "limits": "There is no silicon channel, gate metal or fixed charge, and the layer was put at the interface by hand. The potentials have no explicit long-range electrostatics. PET-MAD's energies favour large dipoles more than r²SCAN's do, so it probably exaggerates differences between layers. The slab's free faces can set its gap. The melt's height is fixed by an assumed volume for each oxide, which the added thickness mostly repeats.", "note": "This is one small glass. Its step scatters from glass to glass by 0.6 to 1.2 V, depending on the layer, so only the mean of many is a prediction. A state's shares are as our DFT code divides it among the atoms, and another division would give other shares.", "caution": "Some of these results are doubtful; see the notes after them.", "zero_of_the_shifts": "The blank only adds HfO₂ to HfO₂, which should shift nothing, yet its vacuum step lies 0.21 ± 0.05 V from that of the stack with no layer, for an unknown cause. So the zero of these shifts is unsure by about that much, and those from the blank were mostly more negative than the measured ones.", "threshold_shift_of_all_cells_V": {"mean": -0.3, "standard_error": 0.073, "cells": 127, "mean_from_the_stack_with_no_layer": -0.086}, "r2SCAN": {"vacuum_step_hafnia_less_silica_eV": -1.125, "slab_gap_eV": 4.223, "highest_filled_state_shares": {"Si": 0.02, "O": 0.96, "Hf": 0.02, "Nd": 0.01}, "lowest_empty_state_shares": {"Si": 0.0, "O": 0.42, "Hf": 0.53, "Nd": 0.04}, "threshold_shift_V": -0.027, "largest_force_left_eV_per_angstrom": 0.451, "dopants": {"Nd": {"effective_coordination_number": 5.11, "oxygen_bond_angstrom": 2.358, "share_of_its_oxygens_on_Si": 0.69, "share_of_its_oxygens_on_Hf": 0.5}}, "Si_O_Si_bridges": 42, "oxygens_on_one_Si": 13, "O_O_bonds": 0}, "structure_from_the_learned_potentials": {"cell_angstrom": [10.5, 10.5, 28.0], "elements": "Si O O O O Si O Si O O O O O O O O Si O O O O Si Si O Si Si Si Si O O O O O O O O O Si O O O Si Si O O O Si O Si Si Si Si O O Si O O O O O O O Si Si O O Si Si O Si O O Hf O O O Hf O O Hf O Hf Hf Hf O O O Hf Hf Hf O O O O O O O O O O O Hf O Hf Hf O O O Hf Hf O Hf O Hf O O O O O Hf Hf O O O O O Hf O O O O Hf Hf O Hf O O O O O O O Hf Hf O O Nd O Nd O O O Nd Nd", "tags": "1111100110011010000000000111011101111111110010011001101101101011000000012121111111212112121212121221222211211111112122222122211122122111222212221111111111", "positions_angstrom": [[2.579, 9.606, 10.862], [10.277, 3.663, 11.449], [2.446, 6.228, 15.448], [2.426, 8.013, 10.78], [3.931, 10.34, 10.338], [8.188, 0.898, 6.784], [1.486, 5.811, 5.135], [5.457, 4.909, 13.176], [10.402, 7.417, 11.513], [5.612, 6.841, 7.132], [10.018, 4.666, 8.395], [7.676, 3.911, 10.988], [0.16, 5.672, 16.878], [2.063, 1.444, 7.755], [8.708, 9.005, 10.398], [3.98, 1.221, 5.807], [5.26, 0.381, 6.377], [0.76, 6.857, 7.451], [5.217, 0.581, 7.978], [10.128, 4.132, 5.888], [8.543, 2.496, 7.111], [6.962, 6.324, 7.93], [1.515, 7.2, 6.044], [6.756, 0.891, 5.972], [4.861, 9.972, 9.086], [1.375, 6.786, 11.13], [0.146, 2.112, 11.008], [1.866, 0.737, 13.2], [9.312, 0.175, 5.81], [1.411, 1.705, 11.928], [7.937, 6.564, 11.22], [1.958, 6.06, 12.428], [3.102, 7.544, 6.258], [2.58, 9.922, 12.476], [5.583, 5.308, 11.608], [4.734, 3.489, 13.468], [6.261, 9.455, 9.708], [10.335, 4.364, 16.012], [1.417, 10.274, 9.969], [0.186, 1.859, 9.41], [6.514, 5.524, 9.246], [7.835, 4.032, 14.759], [1.259, 4.335, 5.849], [4.125, 8.691, 8.393], [1.38, 5.836, 9.789], [7.865, 5.227, 7.065], [2.407, 1.551, 6.125], [7.675, 9.802, 15.243], [8.84, 7.872, 11.576], [0.943, 5.465, 8.272], [9.067, 4.085, 7.144], [7.736, 9.161, 9.113], [2.895, 1.538, 14.124], [0.387, 9.993, 7.674], [7.248, 8.47, 14.317], [8.424, 2.955, 13.417], [1.448, 0.438, 5.429], [1.128, 3.451, 15.657], [0.624, 0.156, 14.008], [7.754, 7.709, 8.363], [6.939, 4.917, 13.765], [8.077, 10.421, 8.129], [6.958, 5.36, 10.778], [8.755, 3.135, 11.873], [0.643, 8.482, 5.492], [5.111, 9.277, 6.053], [0.287, 9.986, 6.051], [4.492, 8.036, 6.936], [2.027, 2.975, 5.391], [0.948, 0.635, 8.676], [1.867, 4.512, 7.352], [9.383, 4.665, 14.771], [8.402, 9.786, 21.326], [9.494, 3.553, 17.136], [4.521, 9.779, 22.812], [4.476, 5.982, 13.843], [10.087, 1.133, 18.746], [5.903, 3.027, 18.737], [6.23, 1.071, 17.185], [2.067, 6.559, 17.38], [5.684, 8.723, 13.946], [4.799, 8.035, 18.654], [0.567, 1.024, 22.423], [2.11, 9.844, 17.683], [7.287, 1.037, 21.043], [6.159, 8.218, 17.141], [8.66, 6.115, 18.947], [5.818, 1.032, 22.437], [7.415, 6.579, 17.09], [3.159, 6.27, 21.332], [0.687, 9.872, 19.121], [1.712, 9.772, 22.851], [8.703, 8.188, 17.3], [4.521, 6.273, 22.814], [3.46, 6.45, 19.119], [1.713, 6.269, 22.851], [7.491, 7.119, 15.151], [6.966, 6.285, 22.865], [1.716, 2.77, 22.85], [0.76, 2.821, 18.888], [4.571, 4.529, 20.849], [0.569, 8.022, 22.428], [4.567, 1.027, 20.851], [0.568, 4.522, 22.426], [2.249, 2.628, 17.362], [8.747, 0.982, 17.178], [4.524, 2.781, 22.806], [9.163, 1.557, 11.491], [7.504, 2.785, 17.507], [10.059, 8.105, 18.754], [4.122, 3.397, 16.634], [4.86, 1.074, 18.748], [0.969, 0.96, 17.114], [10.293, 4.701, 18.837], [9.814, 1.036, 20.839], [3.414, 2.608, 19.179], [9.818, 8.031, 20.844], [4.571, 8.022, 20.854], [9.771, 9.786, 22.797], [5.818, 4.532, 22.439], [8.404, 6.285, 21.332], [3.454, 8.241, 17.076], [7.289, 8.034, 21.046], [6.967, 2.783, 22.859], [6.964, 9.783, 22.856], [8.654, 9.841, 19.205], [4.415, 4.493, 18.586], [5.935, 9.819, 19.003], [2.04, 1.022, 21.035], [9.772, 6.28, 22.805], [3.533, 0.862, 17.138], [8.402, 2.786, 21.328], [3.157, 9.773, 21.334], [3.431, 9.774, 19.214], [7.414, 9.814, 17.533], [0.758, 6.452, 19.138], [9.816, 4.534, 20.843], [2.045, 8.02, 21.042], [7.289, 4.539, 21.048], [2.041, 4.521, 21.037], [7.34, 2.538, 15.386], [9.775, 2.782, 22.799], [5.82, 8.029, 22.441], [3.157, 2.774, 21.328], [2.376, 4.604, 17.924], [8.616, 2.696, 19.242], [9.219, 0.934, 14.799], [8.295, 8.491, 12.991], [2.521, 4.448, 13.894], [5.752, 6.027, 18.239], [0.921, 8.275, 17.188], [7.324, 4.642, 16.365], [4.958, 1.766, 15.154], [3.623, 7.933, 14.343]]}, "structure_after_r2SCAN": {"cell_angstrom": [10.5, 10.5, 28.0], "elements": "Si O O O O Si O Si O O O O O O O O Si O O O O Si Si O Si Si Si Si O O O O O O O O O Si O O O Si Si O O O Si O Si Si Si Si O O Si O O O O O O O Si Si O O Si Si O Si O O Hf O O O Hf O O Hf O Hf Hf Hf O O O Hf Hf Hf O O O O O O O O O O O Hf O Hf Hf O O O Hf Hf O Hf O Hf O O O O O Hf Hf O O O O O Hf O O O O Hf Hf O Hf O O O O O O O Hf Hf O O Nd O Nd O O O Nd Nd", "tags": "1111100110011010000000000111011101111111110010011001101101101011000000012121111111212112121212121221222211211111112122222122211122122111222212221111111111", "positions_angstrom": [[2.55, 9.658, 10.89], [10.088, 3.716, 11.272], [2.207, 6.525, 15.3], [2.427, 8.045, 10.97], [3.93, 10.323, 10.354], [8.188, 0.898, 6.784], [1.486, 5.811, 5.135], [5.291, 4.935, 13.04], [10.352, 7.43, 11.546], [5.612, 6.841, 7.132], [10.018, 4.666, 8.395], [7.45, 3.943, 11.038], [-0.047, 5.854, 16.792], [2.063, 1.444, 7.755], [8.724, 9.021, 10.37], [3.98, 1.221, 5.807], [5.26, 0.381, 6.377], [0.76, 6.857, 7.451], [5.217, 0.581, 7.978], [10.128, 4.132, 5.888], [8.543, 2.496, 7.111], [6.962, 6.324, 7.93], [1.515, 7.2, 6.044], [6.756, 0.891, 5.972], [4.861, 9.972, 9.086], [1.32, 6.785, 11.163], [-0.067, 2.147, 10.9], [1.616, 0.868, 13.131], [9.312, 0.175, 5.81], [1.198, 1.731, 11.792], [7.886, 6.59, 11.179], [1.923, 6.04, 12.436], [3.102, 7.544, 6.258], [2.423, 10.052, 12.48], [5.413, 5.49, 11.518], [4.654, 3.468, 13.242], [6.258, 9.448, 9.702], [10.067, 4.606, 15.867], [1.419, 10.252, 9.933], [0.048, 1.801, 9.326], [6.477, 5.522, 9.217], [7.627, 4.25, 14.679], [1.259, 4.335, 5.849], [4.125, 8.691, 8.393], [1.368, 5.899, 9.781], [7.865, 5.227, 7.065], [2.407, 1.551, 6.125], [7.345, 10.033, 15.038], [8.776, 7.899, 11.565], [0.943, 5.465, 8.272], [9.067, 4.085, 7.144], [7.735, 9.162, 9.106], [2.622, 1.747, 13.999], [0.387, 9.993, 7.674], [6.975, 8.654, 14.14], [8.442, 3.098, 13.427], [1.448, 0.438, 5.429], [0.825, 3.665, 15.51], [0.36, 0.325, 13.934], [7.754, 7.709, 8.363], [6.795, 5.026, 13.567], [8.077, 10.421, 8.129], [6.842, 5.434, 10.774], [8.611, 3.206, 11.845], [0.643, 8.482, 5.492], [5.111, 9.277, 6.053], [0.287, 9.986, 6.051], [4.492, 8.036, 6.936], [2.027, 2.975, 5.391], [0.948, 0.635, 8.676], [1.867, 4.512, 7.352], [9.1, 5.026, 14.681], [8.069, 10.117, 21.222], [9.179, 3.772, 16.943], [4.188, 10.11, 22.709], [4.341, 5.912, 13.865], [9.821, 1.476, 18.62], [5.558, 3.359, 18.504], [5.934, 1.334, 17.068], [1.815, 6.835, 17.216], [5.423, 8.79, 13.683], [4.486, 8.346, 18.561], [0.234, 1.355, 22.32], [1.803, 10.115, 17.575], [6.954, 1.368, 20.939], [5.86, 8.507, 17.047], [8.307, 6.425, 18.844], [5.486, 1.363, 22.333], [7.092, 6.869, 16.96], [2.826, 6.601, 21.228], [0.371, 10.186, 19.002], [1.379, 10.103, 22.747], [8.402, 8.457, 17.198], [4.188, 6.604, 22.71], [3.148, 6.764, 19.095], [1.381, 6.6, 22.747], [7.204, 7.341, 15.045], [6.634, 6.616, 22.761], [1.384, 3.101, 22.746], [0.479, 3.209, 18.707], [4.238, 4.86, 20.745], [0.237, 8.353, 22.324], [4.235, 1.358, 20.748], [0.236, 4.853, 22.323], [2.044, 2.894, 17.155], [8.469, 1.233, 17.068], [4.192, 3.112, 22.702], [8.952, 1.628, 11.426], [7.191, 3.046, 17.345], [9.77, 8.38, 18.648], [3.611, 3.453, 15.937], [4.546, 1.348, 18.634], [0.69, 1.264, 17.005], [9.87, 4.979, 18.707], [9.481, 1.367, 20.736], [3.13, 2.92, 19.025], [9.486, 8.362, 20.74], [4.239, 8.352, 20.75], [9.439, 10.116, 22.694], [5.485, 4.863, 22.335], [8.072, 6.616, 21.228], [3.142, 8.521, 17.064], [6.957, 8.364, 20.943], [6.634, 3.114, 22.755], [6.631, 10.114, 22.752], [8.338, 10.14, 19.107], [4.148, 4.879, 18.657], [5.634, 10.116, 18.916], [1.708, 1.353, 20.932], [9.44, 6.611, 22.701], [3.268, 1.101, 17.031], [8.07, 3.117, 21.224], [2.824, 10.104, 21.23], [3.118, 10.115, 19.127], [7.112, 10.084, 17.446], [0.44, 6.679, 19.006], [9.483, 4.865, 20.739], [1.712, 8.351, 20.938], [6.956, 4.87, 20.944], [1.708, 4.852, 20.933], [7.054, 2.756, 15.235], [9.442, 3.113, 22.696], [5.487, 8.36, 22.337], [2.824, 3.104, 21.225], [2.414, 4.905, 17.623], [8.309, 3.052, 19.109], [8.959, 1.108, 14.752], [8.137, 8.571, 12.907], [2.533, 4.416, 14.06], [5.441, 6.348, 18.152], [0.611, 8.538, 17.098], [7.019, 4.884, 16.245], [4.741, 1.802, 14.95], [3.324, 7.828, 13.781]]}, "notes_on_the_results": {"known_limit": "Where our DFT code holds a lanthanide's 4f shell in the core, it uses pslibrary's PAW files with an added f projector. That projector was set by agreement with VASP, so a repeat in VASP isn't wholly independent. "}, "run_times": ["melt and quench of 2 cells with the learned potential PET-MAD, 64 runs (154 atoms): 2,499 to 5,071 s each on 4 vCPUs (AMD EPYC, Intel Xeon).", "r²SCAN relaxation in our DFT code, 127 runs (154 atoms): 107 to 627 s each on 16 vCPUs (AMD EPYC, Intel Xeon).", "HSE06 single point in our DFT code, 4 runs (154 atoms): 523 to 857 s each on 16 vCPUs (AMD EPYC, Intel Xeon)."]}